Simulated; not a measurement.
{"formula": "LaVSi3", "space_group": "P6_3/mmc", "property": "relaxed structure and formation energy", "method": {"name": "r²SCAN", "program": "dft", "known_error": "On magnetic metals in our tests, it missed measured formation enthalpies by 0.08 eV per atom and volumes by 2% on average. Its competing phases and elements may have used any of our builds. Put on one zero, their energies agreed within 0.13 meV per atom in nine of ten, but about one magnetic run in fifty ended in another state."}, "notes": ["A learned potential took the relaxation's first steps, and DFT finished it. No distortion of lower symmetry was looked for, except any that an order of spins or orbitals brings, so the crystal may be unstable against one.", "The hull is built from a list of measured and predicted phases of these elements, in the same method. Most of those were relaxed by a learned potential and then loosely by DFT, which in a few left the potential's cell as it was.", "In our tests the cohesive energies of 22 transition metals missed by 0.4 eV per atom on average, and a compound carries its elements' errors in proportion.", "The states at the Fermi level are averaged over about 0.1 eV.", "The formation energy is relative to double hcp La, bcc V and diamond Si.", "Our list of phases has no other structure of this formula, so none was compared."], "caution": "Some of these results are doubtful; see the notes after them.", "structure": {"cell": {"a": 6.089, "c": 5.701}, "sites": [["La", "2c", "1/3", "2/3", 0.25], ["V", "2a", 0, 0, 0], ["Si", "6h", 0.7998, 0.5996, 0.25]], "relaxed_in": "r²SCAN", "before_relaxation": {"source": "a calculated one from the Alexandria database", "space_group": "P6_3/mmc", "cell": {"a": 6.091, "c": 5.596}, "sites": [["La", "2c", "1/3", "2/3", 0.25], ["V", "2a", 0, 0, 0], ["Si", "6h", 0.8022, 0.6044, 0.25]]}}, "values": {"formation_energy_eV_per_atom": -0.617, "energy_above_hull_meV_per_atom": 29, "cohesive_energy_eV_per_atom": 5.14, "band_gap_eV": 0.0, "states_at_fermi_level_per_eV_per_atom": 0.15, "unenhanced_sommerfeld_coefficient_mJ_per_K2_per_mol_of_atoms": 0.35, "density_g_per_cm3": 4.97, "volume_Å3_per_atom": 18.31, "magnetic_order": "antiferromagnetic", "kind_of_order_is_decided_in_this_method": true, "net_moment_μB_per_formula_unit": 0.0, "dimensions_of_bonding": 3, "is_polar": false, "nearest_neighbours_Å": {"Si–Si": 2.43, "V–Si": 2.55, "La–Si": 3.07}, "neighbours": {"La": "12 Si (6 at 3.07 and 6 at 3.18 Å) [distorted anticuboctahedron]", "V": "6 Si at 2.55 Å and 2 V at 2.85 Å", "Si": "2 Si at 2.43 Å, 2 V at 2.55 Å and 4 La (2 at 3.07 and 2 at 3.18 Å)"}, "shortest_distances_of_other_pairs_Å": {"La–V": 3.79}, "lowest_mixture_of_other_formulas": [{"formula": "La6Si11", "space_group": "P2_1/c", "share_of_atoms": 0.567, "formation_energy_eV_per_atom": -0.733, "structure_is_by_analogy": true}, {"formula": "VSi2", "space_group": "P6_222", "share_of_atoms": 0.243, "formation_energy_eV_per_atom": -0.464, "structure_is_from": "the Materials Project"}, {"formula": "V5Si3", "space_group": "I4/mcm", "share_of_atoms": 0.191, "formation_energy_eV_per_atom": -0.622, "structure_is_from": "the Materials Project"}], "energy_above_that_mixture_meV_per_atom": 29}, "notes_on_the_results": {"notes": ["The relaxed crystal is itself among the listed phases, one built by analogy with a form of LaVGe₃.", "Only some starts reach its moments, and DFT often gives such a metal moments that the real one lacks, so this one's may not be real.", "It has no gap, as the valence and conduction bands overlap, by at least 0.35 eV."]}, "run_times": {"relaxation_and_ground_state": ["The learned potential PET-OMat, first guess at the structure, which DFT may not use (10 atoms): 11 s on 4 vCPUs (AMD EPYC).", "r²SCAN single point, 16 runs (10 atoms): from 7 s (7×7×7 k-mesh, light settings) to 16 s (7×7×7 k-mesh, spin-polarised, light settings) on 4 vCPUs (AMD EPYC), summing to 3.2 min.", "r²SCAN single point, 9 runs (spin-polarised): from 9 s (20 atoms, 168 k-points, light settings) to 22 s (20 atoms, 192 k-points, light settings) on 16 vCPUs (AMD EPYC), summing to 2.0 min.", "r²SCAN relaxation (10 atoms, 252 k-points, 5 steps): 15 s on 4 vCPUs (AMD EPYC).", "r²SCAN relaxation, 3 runs (10 atoms, 252 k-points, spin-polarised, 6 steps): 14 to 16 s each on 16 vCPUs (AMD EPYC), summing to 46 s.", "r²SCAN single point with band energies, 3 runs (10 atoms, 576 k-points, spin-polarised): from 10 s (bands at 188 k-points) to 26 s (bands at 549 k-points) on 16 vCPUs (AMD EPYC), summing to 49 s.", "Together these used 73 vCPU-minutes."]}}